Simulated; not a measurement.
{"formula": "NaGd2CuS4", "space_group": "Cmcm", "property": "magnetic ordering temperature, exchange couplings and magnons", "method": {"name": "r²SCAN fit to collinear orders' energies, with a classical Monte Carlo", "program": "The DFT code and UppASD 6.0.2", "known_error": "Our tests had too few crystals with such spins to give its error."}, "notes": ["The couplings are from the energies of collinear orders, with the relaxed crystal held. 17 runs were made, in cells of up to 32 atoms. The k-meshes have 12 to 24 points.", "The magnons are from linear spin-wave theory without anisotropy.", "The Curie–Weiss temperature is much rougher than an ordering temperature, and can have the wrong sign where couplings compete.", "A coupling's neighbours are the number of such pairs that an atom of its first site has, on average.", "With the same couplings, quantum spins S would have mean-field and Curie–Weiss temperatures (S + 1)/S times as large as these classical ones.", "The model leaves out the spins' dipolar energy, which matters where they order at a few kelvin.", "The remaining notes are on the crystal's structure and ground state.", "The gap in r²SCAN is typically 20 to 30% too narrow, by our tests.", "r²SCAN can choose the wrong magnetic order, or give one to a crystal that really has none."], "caution": "Some of these results are doubtful; see the notes after them.", "values": {"neel_temperature_K": 6.7, "mean_field_temperature_K": 11, "curie_weiss_temperature_K": -15, "model_keeps_the_order": true, "magnon_bandwidth_meV": 0.95, "fastest_magnon_speed_km_per_s": 0.45, "slowest_magnon_speed_km_per_s": 0.12, "mean_spins_with_what_they_induce_μB": {"Gd": 7.0}, "chief_couplings": [{"pair": "Gd–Gd", "distance_Å": 3.94, "neighbours": 2, "spins": "parallel", "J_meV": -0.14}, {"pair": "Gd–Gd", "distance_Å": 4.03, "neighbours": 2, "spins": "opposed", "J_meV": -0.96}, {"pair": "Gd–Gd", "distance_Å": 5.08, "neighbours": 1, "spins": "opposed", "J_meV": -0.14}, {"pair": "Gd–Gd", "distance_Å": 5.59, "neighbours": 2, "spins": "opposed", "J_meV": -0.62}, {"pair": "Gd–Gd", "distance_Å": 6.43, "neighbours": 2, "spins": "opposed", "J_meV": -0.07}, {"pair": "Gd–Gd", "distance_Å": 7.76, "neighbours": 4, "spins": "parallel", "J_meV": -0.05}]}, "structure": {"cell": {"a": 3.936, "b": 13.148, "c": 13.721}, "sites": [["Na", "4c", 0, 0.1105, 0.25], ["Gd", "8f", 0, 0.3653, 0.0649], ["Cu", "4c", 0, 0.8411, 0.25], ["S", "4a", 0, 0, 0], ["S", "4c", 0, 0.4412, 0.25], ["S", "8f", 0, 0.2686, 0.6171]], "relaxed_in": "r²SCAN", "starting_structure": "a calculated one, made by putting other elements into a structure from the Materials Project or the Crystallography Open Database and relaxing it with the learned potential PET-OMat"}, "ground_state": {"method": "r²SCAN", "program": "dft", "energy_above_hull_meV_per_atom": 9, "magnetic_order": "antiferromagnetic"}, "notes_on_the_results": {"notes": ["They are fitted to E = −Σ J e·e over pairs of unit vectors, so a positive J favours parallel spins. There are 9 couplings, out to 7.8 Å, which take in those of longer bonds. Of the couplings, 3 are too small to tell from none, and taken as none. The fit has no separate term for one bond within that reach, at 6.87 Å, so its coupling is either missing or taken in by others. The model lacks a coupling between spins two steps apart along a row of neighbours, at 7.9 Å, which no order in a merely doubled cell can show. The fit misses the energies by 0.01 meV per spin, where those energies span 3.5 meV per spin.", "All of one atom's couplings add up to: Gd +2.97 meV. In such a sum each counts as positive where it favours this order. In the model, parallel spins lie 3.5 meV per spin above this order, with the structure held.", "In the model this order is stable against every small turn, so no spiral, canting or other order lies lower. But the coupling that the model lacks, two steps along a row, can turn such an order into a spiral, and usually lowers the ordering temperature. So a spiral isn't ruled out for the crystal."]}, "run_times": {"this_property": ["r²SCAN single point, 9 runs (spin-polarised): from 42 s (16 atoms, 24 k-points) to 1.9 min (32 atoms, 12 k-points) on 4 vCPUs (Intel Xeon), summing to 11 min.", "r²SCAN single point, 8 runs (32 atoms, spin-polarised): from 18 s to 38 s (both of those: 24 k-points) on 16 vCPUs, summing to 3.6 min.", "UppASD, classical Heisenberg Monte Carlo temperature scan with the model's ground state and spin waves (4 spins and 26 couplings per cell, supercells of some thousands of spins): 28 s on 16 vCPUs (AMD EPYC).", "Together these used 1.8 vCPU-hours."]}}